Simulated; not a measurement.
{"formula": "Mn4Au2CN", "space_group": "P-3m1", "property": "orbital make-up of the electronic states", "method": {"name": "r²SCAN, with Löwdin's projections of the states", "program": "our DFT code", "known_error": "In our tests on 61 crystals, our DFT code and VASP agreed within 0.05 eV on a centre and 1 point on a share nine times in ten, but another choice of orbitals often changes a share by 10 to 60% of itself, and typically moves a centre by 0.1 eV, or by 0.3 for an early metal's d and 0.7 for a metal's p."}, "notes": ["Our DFT code projects the states on free atoms' orbitals, made orthogonal by Löwdin's method, and our own script averages over energy, so counts and shares are approximate.", "A shell's centre is the mean energy of the middle 80% of its filled states, over all its element's atoms, and its marks are the means around their 10% and 90% points. Its count includes its share of the bonds, so a formally empty shell has one too.", "What a shell has below the lowest energy that is counted, as in the 2s bands of N, O and F, is left out, so its count can be short.", "Energies are from the Fermi level, and states are counted down to −12 eV. A shell may have gaps between its marks, so its centre is a mean and needn't be a level. Weight in a distant band can pull a mark far out, and the centre too.", "Densities of states are of both spins, and are converged to about 5%, except beside narrow peaks and in dips. Those at the Fermi level are averaged over about 0.1 eV, so beside a steep edge they take in its tail.", "The rest of the states lies in shells that aren't named, such as most elements' outer s, or in no orbital, as between the atoms. Most metals' empty p shells aren't projected on, so their neighbours' counts and shares take in part of that weight.", "These states are calculated without spin–orbit coupling, which would split Au 5d.", "The remaining notes are on the crystal's structure and ground state.", "r²SCAN can give a metal moments that are too large, or that the real one lacks, and can choose the wrong order.", "r²SCAN's large moments on Mn made several metals' volumes over 5% too large in our tests."], "caution": "The crystal's structure or ground state is in some doubt; see the notes after the results.", "structure": {"cell": {"a": 2.98, "c": 13.294}, "sites": [["Mn", "2d", "1/3", "2/3", 0.083], ["Mn", "2d", "1/3", "2/3", 0.4141], ["Au", "2d", "1/3", "2/3", 0.7508], ["C", "1a", 0, 0, 0], ["N", "1b", 0, 0, 0.5]], "relaxed_in": "r²SCAN", "starting_structure": "a calculated one from the Open Quantum Materials Database"}, "values": {"filled_shells": {"Mn 3d": {"electrons_per_atom": 5.5, "centre_eV": -3.28, "lower_mark_eV": -5.9, "upper_mark_eV": -1.3}, "Au 5d": {"electrons_per_atom": 9.7, "centre_eV": -4.89, "lower_mark_eV": -6.4, "upper_mark_eV": -2.8}, "C 2p": {"electrons_per_atom": 3.6, "centre_eV": -4.33, "lower_mark_eV": -6.5, "upper_mark_eV": -1.3}, "N 2p": {"electrons_per_atom": 4.5, "centre_eV": -5.36, "lower_mark_eV": -7.5, "upper_mark_eV": -1.8}}, "states_at_the_fermi_level_per_eV_per_atom": 0.33, "mean_states_per_eV_per_atom_in_ranges_from_the_fermi_level": {"−1.5 to 0 eV": 0.43, "−0.3 to 0 eV": 0.25, "0 to 0.3 eV": 0.43, "0 to 1.5 eV": 0.47}, "shares_at_the_fermi_level_percent": {"Mn 3d": 55, "N 2p": 11, "Au 5d": 5, "C 2p": 5, "the rest": 24}, "states_at_the_fermi_level_per_eV_per_atom_of_its_element": {"Mn 3d": 0.36, "Au 5d": 0.069, "C 2p": 0.13, "N 2p": 0.29}}, "ground_state": {"method": "r²SCAN", "program": "our DFT code", "energy_above_hull_meV_per_atom": 122, "magnetic_order": "antiferromagnetic"}, "notes_on_the_results": {"notes": ["Within 1.5 eV of the Fermi level the density of states, per eV and atom and averaged over about 0.1 eV, is highest (0.75) at the upper end of that range. Within 1.5 eV of the Fermi level it is lowest (0.23) at −0.25 eV.", "The remaining notes are on the crystal's structure and ground state.", "In its magnetic order, a distortion strains the crystal by up to 0.5% and shifts atoms by up to 0.06 Å, which is averaged out in the structure that is given."]}, "run_times": {"this_property": ["Our DFT code, r²SCAN single point with density of states (16 atoms, 252 k-points, 1,430-point k-mesh for the density of states, spin-polarised): 2.4 min on 16 vCPUs (Intel Xeon)."]}}